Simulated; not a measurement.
{"formula": "K3MnRe2O9", "space_group": "P-3m1", "property": "electric field gradients and quadrupole couplings", "method": {"name": "r²SCAN+U (U = 1.7 eV on Mn)", "program": "dft", "known_error": "In our tests on 74 crystals, none a known magnet or with a U, 83 quadrupole couplings lay typically 10% from the measured ones, but small ones can be far off, and in four salts with nearly degenerate d orbitals Fe's Mössbauer splittings were mostly 1.6 to 3 times too large."}, "notes": ["The gradients are for atoms at rest. Vzz is the tensor's principal value of largest size. A coupling is the size of eQVzz/h, for the isotope's tabulated quadrupole moment Q (Stone, IAEA, INDC(NDS)-0833, 2021). A site's number counts its element's sites in the structure's order. The gradients are calculated with harder PAW data than usual, which can change the gradients at elements other than Re by about a tenth.", "Spin–orbit coupling is left out, which can move the gradients at and beside Re. In our tests it moved some heavy elements' by next to nothing, and Bi's in Bi₂Se₃ by over half.", "The gradients are those of the magnetic state, whose order, uneven filling of the orbitals or slight distortion can give a site a gradient or an asymmetry that the structure's symmetry forbids. Where it makes a site's atoms differ, the largest is given. An NQR line leaves out the hyperfine field of that order, which would split it.", "The remaining notes are on the crystal's structure and ground state.", "r²SCAN+U can choose the wrong magnetic order, or give one to a crystal that really has none."], "caution": "Some of these results are doubtful; see the notes after them.", "structure": {"cell": {"a": 5.6, "c": 6.927}, "sites": [["K", "1a", 0, 0, 0], ["K", "2d", "1/3", "2/3", 0.3353], ["Mn", "1b", 0, 0, 0.5], ["Re", "2d", "1/3", "2/3", 0.8297], ["O", "3e", 0.5, 0, 0], ["O", "6i", 0.1762, 0.8238, 0.6869]], "relaxed_in": "r²SCAN+U (U = 1.7 eV on Mn)", "starting_structure": "a calculated one from the Alexandria database"}, "values": {"sites": {"K1": {"Vzz_1e21_V_per_m2": -0.19, "asymmetry": 0.0, "isotope": "39K", "quadrupole_coupling_size_MHz": 0.28, "highest_NQR_line_MHz": 0.14}, "K2": {"Vzz_1e21_V_per_m2": 0.21, "asymmetry": 0.0, "isotope": "39K", "quadrupole_coupling_size_MHz": 0.313, "highest_NQR_line_MHz": 0.156}, "Mn": {"Vzz_1e21_V_per_m2": -1.3, "asymmetry": 0.0, "isotope": "55Mn", "quadrupole_coupling_size_MHz": 10.4, "highest_NQR_line_MHz": 3.11}, "Re": {"Vzz_1e21_V_per_m2": 0.41, "asymmetry": 0.0, "Vzz_axis": "along c", "isotope": "187Re", "quadrupole_coupling_size_MHz": 19.4, "highest_NQR_line_MHz": 5.82}, "O1": {"Vzz_1e21_V_per_m2": 5.97, "asymmetry": 0.05, "isotope": "17O", "quadrupole_coupling_size_MHz": 3.7, "highest_NQR_line_MHz": 1.11}, "O2": {"Vzz_1e21_V_per_m2": 3.65, "asymmetry": 0.01, "isotope": "17O", "quadrupole_coupling_size_MHz": 2.26, "highest_NQR_line_MHz": 0.677}}}, "ground_state": {"method": "r²SCAN+U", "program": "dft", "energy_above_hull_meV_per_atom": 36, "magnetic_order": "ferromagnetic"}, "notes_on_the_results": {"notes": ["At Re, a coarser mesh of k-points changes the gradient by 24%.", "By Löwdin's projections, Re's d orbitals hold 4.63 electrons, and dxy + dx²−y² − (dxz + dyz)/2 − dz² is −0.04, with z along the axis of Vzz. These counts move charge from anions to cations, so they compare only between sites with like neighbours, and to about 0.03 electron. A positive imbalance makes Vzz more positive, but uneven p orbitals, which aren't counted, often outweigh it.", "At K1, K2, Mn, O1 and O2, a coarser mesh of k-points may change the gradient by up to a quarter, or by 0.04 × 10²¹ V/m² where it is small.", "The remaining notes are on the crystal's structure and ground state.", "The Mn ions lie on a symmetry axis and, by a rough count from the net moment, may have their d level partly filled. Uniform strains that split it led to no clearly lower state, but no run started from a Jahn–Teller distortion that alternates from ion to ion. So r²SCAN+U could have missed a gap that needs such a distortion, or an order of the orbitals or charges.", "The electrons with a U may settle in several states, and this is the lowest that a search found in this cell.", "The ground state's Fermi level lies about 0.8 eV above a gap of about 0.4 eV, with 1 electron between them for every 15 atoms.", "The crystal comes out as a metal with its U, which suits insulators: a U favours moments, and an order of charges or orbitals that would open a gap can be missed."]}, "run_times": {"this_property": ["r²SCAN+U single point with electric field gradients, 2 runs (15 atoms, spin-polarised, 800 eV cutoff): 58 s (525 k-points) and 2.2 min (1,152 k-points) on 16 vCPUs (Intel Xeon).", "r²SCAN+U single point (15 atoms, 864 k-points, spin-polarised): 83 s on 16 vCPUs (Intel Xeon).", "Together these used 72 vCPU-minutes."]}}